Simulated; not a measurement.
{"formula": "Ti5NbN6", "space_group": "C2/m", "property": "electric field gradients and quadrupole couplings", "method": {"name": "r²SCAN", "program": "dft", "known_error": "In our tests on 74 crystals, 83 quadrupole couplings of various elements lay typically 10% from the measured ones, and within 25% four times in five, though small ones can be far off."}, "notes": ["The gradients are for atoms at rest. Vzz is the tensor's principal value of largest size. A coupling is the size of eQVzz/h, for the isotope's tabulated quadrupole moment Q (Stone, IAEA, INDC(NDS)-0833, 2021). A site's number counts its element's sites in the structure's order."], "caution": "Some of these results are doubtful; see the notes after them.", "values": {"sites": {"Ti1": {"Vzz_1e21_V_per_m2": -1.66, "asymmetry": 0.36, "isotope": "49Ti", "quadrupole_coupling_size_MHz": 9.93, "highest_NQR_line_MHz": 2.1}, "Ti2": {"Vzz_1e21_V_per_m2": 0.82, "asymmetry": 0.06, "isotope": "49Ti", "quadrupole_coupling_size_MHz": 4.87, "highest_NQR_line_MHz": 1.04}, "Ti3": {"Vzz_1e21_V_per_m2": -0.4, "asymmetry": 0.11, "isotope": "49Ti", "quadrupole_coupling_size_MHz": 2.38, "highest_NQR_line_MHz": 0.51}, "Nb": {"Vzz_1e21_V_per_m2": -0.18, "asymmetry": 0.31, "Vzz_axis": "towards a neighbouring N", "isotope": "93Nb", "quadrupole_coupling_size_MHz": 1.38, "highest_NQR_line_MHz": 0.228}, "N1": {"Vzz_1e21_V_per_m2": 0.17, "asymmetry": 0.69, "isotope": "14N", "quadrupole_coupling_size_MHz": 0.086, "highest_NQR_line_MHz": 0.08}, "N2": {"Vzz_1e21_V_per_m2": 0.19, "asymmetry": 0.56, "isotope": "14N", "quadrupole_coupling_size_MHz": 0.096, "highest_NQR_line_MHz": 0.085}}}, "structure": {"cell": {"a": 5.223, "b": 9.05, "c": 5.221, "beta": 109.43}, "sites": [["Ti", "2a", 0, 0, 0], ["Ti", "4g", 0, 0.3329, 0], ["Ti", "4h", 0, 0.1652, 0.5], ["Nb", "2d", 0, 0.5, 0.5], ["N", "4i", 0.2444, 0, 0.7561], ["N", "8j", 0.2451, 0.1706, 0.2465]], "relaxed_in": "r²SCAN", "starting_structure": "a calculated one from the Alexandria database"}, "ground_state": {"method": "r²SCAN", "program": "dft", "energy_above_hull_meV_per_atom": 33, "magnetic_order": "none"}, "notes_on_the_results": {"notes": ["At Nb, a coarser mesh of k-points changes the gradient by 10%.", "By Löwdin's projections, Nb's d orbitals hold 3.92 electrons, and dxy + dx²−y² − (dxz + dyz)/2 − dz² is −0.03, with z along the axis of Vzz. These counts move charge from anions to cations, so they compare only between sites with like neighbours, and to about 0.03 electron. A positive imbalance makes Vzz more positive, but uneven p orbitals, which aren't counted, often outweigh it.", "At Ti1, Ti2, Ti3, N1 and N2, a coarser mesh of k-points may change the gradient by up to a quarter, or by 0.04 × 10²¹ V/m² where it is small."]}, "run_times": {"this_property": ["r²SCAN single point with electric field gradients, 2 runs (12 atoms): 11 s (900 k-points) and 17 s (12×12×12 k-mesh) on 16 vCPUs (AMD EPYC).", "r²SCAN single point (12 atoms, 900 k-points): 16 s on 16 vCPUs (AMD EPYC).", "Together these used 12 vCPU-minutes."]}}